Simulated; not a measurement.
{"formula": "LiVO2", "space_group": "R-3m", "property": "relaxed structure and ground state", "method": {"name": "BEEF-vdW", "program": "VASP 6.6.1", "in_general": "The crystal is relaxed with density functional theory in VASP, a plane-wave PAW code, using BEEF-vdW, a nonlocal van der Waals functional that was trained on molecules, solids and surfaces, with spin. DFT starts from a learned potential's guess (PET-MAD or PET-OMat) where that lies near the starting structure, and from the starting structure too where the guess goes far. A few collinear magnetic orders are tried wherever a moment survives, and the relaxation keeps the starting symmetry unless such an order lowers it. All this is at 0 K, for perfectly ordered crystals, without zero-point energy, spin–orbit coupling or a Hubbard U. VASP gives the energies, forces and stresses, and our own optimiser moves the atoms and the cell, with the stress corrected for the finite cutoff.", "caveats": ["The ground state's runs didn't search the filling of the open d or f shell, so a state of lower energy, perhaps with a gap, may have been missed."]}, "caution": "Some of these results are doubtful; see the notes after them.", "values": {"volume_Å3_per_atom": 8.97, "density_g_per_cm3": 4.16, "formation_energy_eV_per_atom": -2.275, "band_gap_eV": 0.0, "magnetic_order": "antiferromagnetic", "net_spin_moment_μB_per_formula_unit": 0.0, "largest_atomic_spin_moment_μB": 1.35}, "structure": {"cell": {"a": 2.893, "c": 14.855}, "sites": [["Li", "3a", 0, 0, 0], ["V", "3b", 0, 0, 0.5], ["O", "6c", 0, 0, 0.2451]], "relaxed_in": "BEEF-vdW", "starting_structure": "a calculated one from the Materials Project", "before_relaxation": {"space_group": "R-3m", "cell": {"a": 2.888, "c": 14.577}, "sites": [["Li", "3a", 0, 0, 0], ["V", "3b", 0, 0, 0.5], ["O", "6c", 0, 0, 0.2451]]}}, "notes_on_the_results": {"notes": ["Relaxed LiVO₂: space group R-3m, 4 atoms in the primitive cell, 8.97 Å³ per atom, 4.16 g/cm³", "Neighbours: Li has 6 O at 2.12 Å [LiO₆ octahedron, angles 86 to 94°]. V has 6 O at 2.04 Å [VO₆ octahedron]. O has 3 V at 2.04 Å and 3 Li at 2.12 Å. The shortest Li–Li distance is 2.89 Å, V–V 2.89 Å and Li–V 2.99 Å.", "Formation energy: −2.275 eV per atom, from bcc Li (space group Im-3m), bcc V (space group Im-3m) and O₂ molecules.", "Magnetism: undecided, since the states that were compared may fill their orbitals differently. The results here are for the one that ends lowest, which is antiferromagnetic, with no net moment. Spins are opposed in 2/3 of the V–V pairs at 2.89 Å. The spins form (110) layers 1.4 Å apart, two up and two down. The moments within atomic spheres, whose radii are about 0.4 of each atom's shortest bond and so grow with it, are V ±1.35 μB.", "This is the lowest state found from 14 collinear starts. On the structure relaxed from parallel spins, rougher runs with fewer k-points give the states these energies in meV per V, by the share of V–V pairs that are opposed: 2/3 at 2.92 Å, 2/3 at 5.06 Å and 2/3 at 5.20 Å, −52; 2/3 at 2.92 Å, 2/3 at 5.06 Å and 1/3 at 5.20 Å, −52; this order (2/3 at 2.92 Å, 1/3 at 5.06 Å and 1/3 at 5.20 Å), −51; 2/3 at 2.92 Å, 1/3 at 5.06 Å and half at 5.20 Å, −51; parallel, 0. With each relaxed and with the full k-points, this state lies 89 meV per V below parallel spins. The order that is lowest in the list ends 19.5 meV per V above this one. The list leaves out further states, from −51 up.", "This order drops a symmetry axis through the V ions, whose partly filled d level can then take a filling of its orbitals that parallel spins may have missed. So its difference from parallel spins may not be a coupling of the spins and isn't counted as one, and the order is in doubt.", "This order strains the crystal by up to 1.3% and shifts atoms by up to 0.07 Å, which is averaged out in the structure above. Before that averaging, V has 6 O (2 at 2.00, 2 at 2.03 and 2 at 2.08 Å).", "Band gap (BEEF-vdW): none, or under 0.05 eV, as the valence and conduction bands touch or nearly do. The density of states at the Fermi level, averaged over about 0.1 eV, is 0.16 per eV per atom."], "on_the_method": {"caveats": ["This order drops a symmetry axis through the V ions, whose partly filled d level can then take a filling of its orbitals that parallel spins may have missed. So its difference from parallel spins may not be a coupling of the spins and isn't counted as one, and the order is in doubt."]}}, "run_times": {"this_calculation": ["VASP, BEEF-vdW single point, 15 runs: from 18 s (4 atoms, 392 k-points, light settings) to 6.1 min (8 atoms, 1,600 k-points, spin-polarised) on 16 vCPUs, summing to 17 min.", "VASP, BEEF-vdW single point, 7 runs (16 atoms, spin-polarised): from 53 s (100 k-points, light settings) to 6.9 min (400 k-points, light settings) on 32 vCPUs, summing to 22 min.", "The learned potential PET-OMat, finite-difference Hessian to precondition DFT's relaxation, 5 runs: from 10 s (4 atoms) to 13 s (8 atoms) on 4 vCPUs (AMD EPYC), summing to 59 s.", "VASP, BEEF-vdW relaxation, 4 runs (spin-polarised): from 3.4 min (4 atoms, 500 k-points, 5 steps) to 16 min (8 atoms, 1,600 k-points, 4 steps) on 16 vCPUs, summing to 30 min.", "VASP, BEEF-vdW relaxation (16 atoms, 144 k-points, spin-polarised, 5 steps): 17 min on 32 vCPUs (AMD EPYC).", "VASP, BEEF-vdW single point with band energies (16 atoms, 800 k-points, bands at 1,052 k-points, spin-polarised): 42 min on 32 vCPUs (AMD EPYC).", "Together these used 56 vCPU-hours."]}}